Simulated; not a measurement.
{"formula": "CaMg2Au", "space_group": "Cmcm", "property": "relaxed structure and formation energy", "method": {"name": "r²SCAN", "program": "our DFT code", "known_error": "On alloys and other crystals with few anions or none in our tests, it missed measured formation enthalpies by 0.05 eV per atom and volumes by 1.5% on average."}, "notes": ["A learned potential took the relaxation's first steps, and DFT finished it. No distortion of lower symmetry was looked for, except any that an order of spins or orbitals brings, so the crystal may be unstable against one.", "The values with spin–orbit coupling rest on a further run, with no atom moved. All the others leave it out. In our tests on six compounds, our DFT code and VASP differed by 0.01 eV per atom on average in the coupling's effect on the formation energy.", "The hull is built from a list of measured and predicted phases of these elements, in the same method. Most of those were relaxed by a learned potential and then loosely by DFT, which in a few left the potential's cell as it was.", "In our tests the cohesive energies of 22 transition metals missed by 0.4 eV per atom on average, and a compound carries its elements' errors in proportion.", "The states at the Fermi level are averaged over about 0.1 eV.", "The formation energy is relative to fcc Ca, hcp Mg and fcc Au.", "Our list of phases has no other structure of this formula, so none was compared."], "structure": {"cell": {"a": 4.305, "b": 10.709, "c": 8.279}, "sites": [["Ca", "4c", 0, 0.057, 0.25], ["Mg", "8f", 0, 0.3457, 0.0561], ["Au", "4c", 0, 0.7691, 0.25]], "relaxed_in": "r²SCAN", "before_relaxation": {"source": "a calculated one from the Materials Cloud three-dimensional crystals database, as copied in the data set Massive Atomic Diversity", "space_group": "Cmcm", "cell": {"a": 4.288, "b": 10.545, "c": 8.242}, "sites": [["Ca", "4c", 0, 0.0578, 0.25], ["Mg", "8f", 0, 0.3473, 0.0563], ["Au", "4c", 0, 0.7688, 0.25]]}}, "values": {"formation_energy_eV_per_atom": -0.526, "energy_above_hull_meV_per_atom": 0, "cohesive_energy_eV_per_atom": 2.76, "band_gap_eV": 0.0, "states_at_fermi_level_per_eV_per_atom": 0.46, "unenhanced_sommerfeld_coefficient_mJ_per_K2_per_mol_of_atoms": 1.09, "density_g_per_cm3": 4.97, "volume_Å3_per_atom": 23.86, "magnetic_order": "none", "formation_energy_with_spin_orbit_eV_per_atom": -0.542, "band_gap_with_spin_orbit_eV": 0.0, "states_at_fermi_level_with_spin_orbit_per_eV_per_atom": 0.45, "dimensions_of_bonding": 3, "is_polar": false, "nearest_neighbours_Å": {"Mg–Au": 2.81, "Ca–Au": 3.08}, "neighbours": {"Ca": "3 Au (1 at 3.08 and 2 at 3.13 Å) and 10 Mg (6 at 3.48 and 4 at 3.51 Å)", "Mg": "3 Au (2 at 2.81 and 1 at 2.82 Å), 4 Mg (2 at 3.11, 1 at 3.21 and 1 at 3.43 Å) and 5 Ca (3 at 3.48 and 2 at 3.51 Å)", "Au": "6 Mg (4 at 2.81 and 2 at 2.82 Å) and 3 Ca (1 at 3.08 and 2 at 3.13 Å)"}, "lowest_mixture_of_other_formulas": [{"formula": "CaMgAu", "space_group": "Pnma", "share_of_atoms": 0.562, "formation_energy_eV_per_atom": -0.685, "structure_is_from": "OQMD"}, {"formula": "Mg3Au", "space_group": "P6_3cm", "share_of_atoms": 0.25, "formation_energy_eV_per_atom": -0.434, "structure_is_from": "the Materials Project"}, {"formula": "CaMg2", "space_group": "P6_3/mmc", "share_of_atoms": 0.188, "formation_energy_eV_per_atom": -0.131, "structure_is_from": "the Materials Project"}], "energy_above_that_mixture_meV_per_atom": -8}, "notes_on_the_results": {"notes": ["The relaxed crystal is itself among the listed phases, one from OQMD.", "No moments survive from a start with parallel spins."]}, "run_times": {"relaxation_and_ground_state": ["Our DFT code, r²SCAN single point, 4 runs (8 atoms): from 5 s (240 k-points, light settings) to 33 s (72 k-points, spin-polarised) on 4 vCPUs (AMD EPYC), summing to 80 s.", "Our DFT code, r²SCAN relaxation (8 atoms, 240 k-points, 4 steps): 13 s on 16 vCPUs (AMD EPYC).", "Our DFT code, r²SCAN single point with band energies (8 atoms, 240 k-points, bands at 193 k-points): 6 s on 16 vCPUs (AMD EPYC).", "Our DFT code, r²SCAN single point with density of states (8 atoms, 108 k-points, 864-point k-mesh for the density of states): 35 s on 4 vCPUs (AMD EPYC).", "Our DFT code, r²SCAN+SOC single point with density of states (8 atoms, 108 k-points, 864-point k-mesh for the density of states): 68 s on 16 vCPUs (AMD EPYC).", "Together these used 31 vCPU-minutes."]}}